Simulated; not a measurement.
{"formula": "Rh4CuGa3", "space_group": "R-3m", "property": "relaxed structure and formation energy", "method": {"name": "r²SCAN", "program": "dft", "known_error": "On alloys and other crystals with few anions or none in our tests, it missed measured formation enthalpies by 0.05 eV per atom and volumes by 1.5% on average. Its competing phases and elements may have used one too. Put on one zero, their energies agreed within 0.13 meV per atom in nine of ten, but about one magnetic run in fifty ended in another state."}, "notes": ["A learned potential took the relaxation's first steps, and DFT finished it. No distortion of lower symmetry was looked for, except any that an order of spins or orbitals brings, so the crystal may be unstable against one.", "The hull is built from a list of measured and predicted phases of these elements, in the same method. Most of those were relaxed by a learned potential and then loosely by DFT, which in a few left the potential's cell as it was.", "In our tests the cohesive energies of 22 transition metals missed by 0.4 eV per atom on average, and a compound carries its elements' errors in proportion.", "The states at the Fermi level are averaged over about 0.1 eV.", "A label such as Rh1 counts that element's sites, in the structure's order.", "The formation energy is relative to fcc Rh, fcc Cu and α-Ga."], "values": {"formation_energy_eV_per_atom": -0.626, "energy_above_hull_meV_per_atom": 0, "cohesive_energy_eV_per_atom": 4.9, "band_gap_eV": 0.0, "states_at_fermi_level_per_eV_per_atom": 0.34, "unenhanced_sommerfeld_coefficient_mJ_per_K2_per_mol_of_atoms": 0.79, "density_g_per_cm3": 10.7, "volume_Å3_per_atom": 13.27, "magnetic_order": "none", "dimensions_of_bonding": 3, "is_polar": false, "nearest_neighbours_Å": {"Rh–Ga": 2.53, "Rh–Cu": 2.6}, "neighbours": {"Rh1": "7 Ga (3 at 2.57, 3 at 2.63 and 1 at 2.64 Å), 1 Cu at 2.63 Å and 6 Rh (3 at 2.93 and 3 at 2.98 Å)", "Rh2": "5 Ga (1 at 2.53, 3 at 2.54 and 1 at 2.55 Å), 3 Cu at 2.60 Å and 6 Rh (3 at 2.98 and 3 at 3.05 Å)", "Cu": "8 Rh (6 at 2.60 and 2 at 2.63 Å) and 6 Ga at 2.93 Å", "Ga1": "8 Rh (2 at 2.53 and 6 at 2.57 Å) [cube]", "Ga2": "8 Rh at 2.54 to 2.64 Å and 3 Cu at 2.93 Å"}, "shortest_distances_of_other_pairs_Å": {"Ga–Ga": 3.04}, "lowest_mixture_of_other_formulas": [{"formula": "Rh6CuGa5", "space_group": "Cmmm", "share_of_atoms": 0.5, "formation_energy_eV_per_atom": -0.674, "structure_is_from": "Alexandria"}, {"formula": "Rh3CuGa2", "space_group": "P-3m1", "share_of_atoms": 0.5, "formation_energy_eV_per_atom": -0.564, "structure_is_by_analogy": true}], "energy_above_that_mixture_meV_per_atom": -8}, "structure": {"cell": {"a": 4.215, "c": 20.705}, "sites": [["Rh", "6c", 0, 0, 0.1271], ["Rh", "6c", 0, 0, 0.3777], ["Cu", "3a", 0, 0, 0], ["Ga", "3b", 0, 0, 0.5], ["Ga", "6c", 0, 0, 0.2544]], "relaxed_in": "r²SCAN", "before_relaxation": {"source": "a guess, made by putting other elements into another crystal's structure, and relaxing or resizing it with learned potentials", "space_group": "R-3m", "cell": {"a": 4.215, "c": 20.693}, "sites": [["Rh", "6c", 0, 0, 0.1273], ["Rh", "6c", 0, 0, 0.3781], ["Cu", "3a", 0, 0, 0], ["Ga", "3b", 0, 0, 0.5], ["Ga", "6c", 0, 0, 0.2548]]}}, "notes_on_the_results": {"notes": ["Another structure of this formula, one from Alexandria in space group Pmmm, lies 24 meV per atom above the crystal.", "The relaxed crystal is itself among the listed phases, one built by analogy with a form of ErRh₄Ga₃.", "No lower state came from starting with parallel spins."]}, "run_times": {"relaxation_and_ground_state": ["The learned potential PET-MAD, first guess at the structure, which DFT may not use (8 atoms): 12 s on 4 vCPUs (AMD EPYC).", "r²SCAN single point, 5 runs (8 atoms): from 8 s (338 k-points, light settings) to 16 s (864 k-points) on 4 vCPUs (AMD EPYC), summing to 63 s.", "r²SCAN relaxation (8 atoms, 392 k-points, 4 steps): 14 s on 4 vCPUs (AMD EPYC).", "r²SCAN single point with band energies (8 atoms, 500 k-points, bands at 213 k-points): 11 s on 16 vCPUs (AMD EPYC).", "Together these used 8.9 vCPU-minutes."]}}